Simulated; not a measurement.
{"formula": "K2Ce2S5", "space_group": "Cmce", "property": "relaxed structure and formation energy", "method": {"name": "r²SCAN+rVV10", "program": "dft", "known_error": "On compounds with a large volume per atom in our tests, it missed measured formation enthalpies by 0.06 eV per atom and volumes by 1.7% on average."}, "notes": ["A learned potential took the relaxation's first steps, and DFT finished it. No distortion of lower symmetry was looked for, except any that an order of spins or orbitals brings, so the crystal may be unstable against one.", "The hull is built from a list of measured and predicted phases of these elements, in the same method. Most of those were relaxed by a learned potential and then loosely by DFT, which in a few left the potential's cell as it was.", "A label such as S1 counts that element's sites, in the structure's order.", "The formation energy is relative to bcc K, fcc Ce and orthorhombic S₈.", "Our list of phases has no other structure of this formula, so none was compared.", "r²SCAN leaves the 4f electron of trivalent Ce at the Fermi level, which can make an insulator a metal. A partly filled 4f shell has several states in r²SCAN, and a calculation can end in one that is up to 0.1 eV per atom above the lowest."], "caution": "Some of these results are doubtful; see the notes after them.", "values": {"formation_energy_eV_per_atom": -1.895, "energy_above_hull_meV_per_atom": 41, "cohesive_energy_eV_per_atom": 4.78, "band_gap_eV": 0.7, "gap_is_direct": true, "least_direct_gap_eV": 0.7, "density_g_per_cm3": 3.83, "volume_Å3_per_atom": 24.97, "magnetic_order": "none", "dimensions_of_bonding": 3, "is_polar": false, "nearest_neighbours_Å": {"Ce–S": 2.7, "K–S": 3.13}, "neighbours": {"K": "7 S (1 at 3.13, 2 at 3.16 and 4 at 3.26 Å)", "Ce": "8 S (2 at 2.70, 2 at 2.87 and 4 at 2.95 Å) and 1 Ce at 3.59 Å", "S1": "4 Ce at 2.87 Å and 2 K at 3.13 Å", "S2": "3 Ce (1 at 2.70 and 2 at 2.95 Å) and 3 K (1 at 3.16 and 2 at 3.26 Å)"}, "lowest_mixture_of_other_formulas": [{"formula": "KCeS2", "space_group": "R-3m", "share_of_atoms": 0.444, "formation_energy_eV_per_atom": -2.144, "structure_is_from": "the Materials Project"}, {"formula": "KCe2S6", "space_group": "Immm", "share_of_atoms": 0.333, "formation_energy_eV_per_atom": -1.72, "structure_is_by_analogy": true}, {"formula": "K2CeS3", "space_group": "C2/m", "share_of_atoms": 0.222, "formation_energy_eV_per_atom": -1.848, "structure_is_from": "Alexandria"}], "energy_above_that_mixture_meV_per_atom": 41}, "structure": {"cell": {"a": 15.217, "b": 7.684, "c": 7.688}, "sites": [["K", "8d", 0.2058, 0, 0], ["Ce", "8f", 0, 0.1651, 0.3351], ["S", "4a", 0, 0, 0], ["S", "16g", 0.1139, 0.1453, 0.6449]], "relaxed_in": "r²SCAN+rVV10", "before_relaxation": {"source": "a calculated one from the Alexandria database", "space_group": "Cmce", "cell": {"a": 15.472, "b": 7.731, "c": 7.741}, "sites": [["K", "8d", 0.2054, 0, 0], ["Ce", "8f", 0, 0.1657, 0.3343], ["S", "4a", 0, 0, 0], ["S", "16g", 0.112, 0.144, 0.6438]]}}, "notes_on_the_results": {"notes": ["Through its 8 S, Ce shares faces with 5 Ce, and corners with 2 Ce. That count leaves out K.", "The relaxed crystal is itself among the listed phases, one from Alexandria.", "No moments survive from a start with parallel spins.", "The band gap is direct, at the zone-boundary point k = (1, 0, 0). Here k is in the reciprocal axes of the conventional cell.", "At its size, the gap in r²SCAN+rVV10 is typically 20 to 40% too narrow, by our tests, and can be under half the real one.", "Its Ce comes out tetravalent, with no moment, which is doubtful in a compound without N, O, F or Cl: in our tests Ce was trivalent in all 30 such compounds that had a gap and a measured structure, though most of their formulas ask for that. So the real crystal, if it exists, may have moments on Ce, and then a narrower gap or none, whatever the method's usual error."]}, "run_times": {"relaxation_and_ground_state": ["The learned potential PET-MAD, first guess at the structure, which DFT may not use (18 atoms): 14 s on 4 vCPUs (AMD EPYC).", "r²SCAN+rVV10 single point, 3 runs (18 atoms): from 49 s (90 k-points) to 3.6 min (192 k-points) on 4 vCPUs, summing to 5.3 min.", "r²SCAN+rVV10 relaxation (18 atoms, 48 k-points, 5 steps): 2.5 min on 4 vCPUs (Intel Xeon 6975P-C).", "r²SCAN+rVV10 single point with band energies, 2 runs (18 atoms, 48 k-points): 58 s (bands at 77 k-points) and 1.7 min (bands at 9 k-points) on 4 vCPUs.", "Together these used 43 vCPU-minutes."]}}